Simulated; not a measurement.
{"formula": "Ba4PtO6", "space_group": "R-3c", "property": "elastic stiffness", "method": {"name": "r²SCAN, from the stresses under strains of about 1% with the atoms relaxed, at 0 K", "program": "dft", "known_error": "In our tests of r²SCAN on semiconductors and insulators without moments, the bulk modulus was typically 6% from the measured one (167 crystals), and the shear modulus 4%, mostly too high (57)."}, "notes": ["The constants are the independent ones, in Voigt's notation, with x along a and y in the plane of a and b.", "The first three moduli are a polycrystal's, as Hill's means of Reuss's and Voigt's bounds, and they give the sound speeds and the Debye temperature. The hydrostatic bulk modulus is a single crystal's, in the limit of zero pressure. The minimum conductivity is Cahill's estimate of what vibrations alone would carry in the same solid fully disordered, at high temperature, and isn't the crystal's.", "An elastically stable crystal can still have unstable vibrations.", "The values leave out spin–orbit coupling.", "The remaining notes are on the crystal's structure and ground state.", "In our tests on compounds of Rh, Ir, Pd, Pt or Au with oxygen or a halogen, the gap in r²SCAN was typically 30 to 50% narrower than HSE06's, which may itself be too wide."], "structure": {"cell": {"a": 10.244, "c": 12.706}, "sites": [["Ba", "6a", 0, 0, 0.25], ["Ba", "18e", 0.3689, 0, 0.25], ["Pt", "6b", 0, 0, 0], ["O", "36f", 0.0217, 0.1769, 0.4057]], "relaxed_in": "r²SCAN", "starting_structure": "a measured one from the Crystallography Open Database"}, "values": {"bulk_modulus_GPa": 86.1, "shear_modulus_GPa": 39.1, "young_modulus_GPa": 102, "poisson_ratio": 0.3, "elastically_stable": true, "elastic_constants_GPa": {"C11": 133, "C12": 61.2, "C13": 54.2, "C33": 174, "C44": 36.4, "C14": 2.5}, "density_g_per_cm3": 7.25, "hydrostatic_bulk_modulus_GPa": 85.7, "bulk_modulus_bounds_GPa": [85.7, 86.5], "shear_modulus_bounds_GPa": [38.5, 39.7], "universal_anisotropy_index": 0.16, "bulk_over_shear_modulus": 2.2, "young_moduli_along_x_y_z_GPa": [98.6, 98.6, 143], "linear_compressibilities_along_x_y_z_per_TPa": [4.3, 4.3, 3.08], "longitudinal_sound_speed_km_per_s": 4.37, "transverse_sound_speed_km_per_s": 2.32, "mean_sound_speed_km_per_s": 2.59, "debye_temperature_K": 298, "minimum_lattice_thermal_conductivity_W_per_m_K": 0.74}, "ground_state": {"method": "r²SCAN", "program": "dft", "energy_above_hull_meV_per_atom": 0, "magnetic_order": "none"}, "run_times": {"this_property": ["r²SCAN relaxation in a fixed cell for the elastic constants, 5 runs (22 atoms, 54 k-points): from 7 s (2 steps) to 17 s (4 steps) on 16 vCPUs (AMD EPYC), summing to 69 s."]}}